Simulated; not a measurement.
{"fragment": "C2", "formula": "C2", "face": "Ni(111)", "about": "Part of a network of reactions for the thermal atomic layer deposition of Ni on itself. The slab was cut from the crystal at rev-vdW-DF2's lattice (a = 3.497 Å), and is 6.1 Å thick, with its lowest 50% of atoms held. It's a magnet in rev-vdW-DF2, with up to 0.7 μB on an atom, and the learned potentials that proposed its structures take no spin. In rev-vdW-DF2's tests of this slab with Cl, CO and an adatom, a finer k-mesh than the energies' moved an energy of adsorption by up to 0.01 eV (0.8%), a wider cell (where the site was the same) by 0.007 eV (0.4%), and more held layers by 0.01 eV (0.6%), where the percentages are of those energies' mean size. r²SCAN+rVV10 makes the clean slab a stronger magnet than rev-vdW-DF2 does (0.81 μB an atom against 0.65), and can stand apart on it: counted from CH₄ and H₂, it puts a C atom 0.48 eV higher, against at most 0.13 on the pure metals without spin.", "method": "Plane-wave PAW DFT. rev-vdW-DF2 made the structures and vibrations, from starts that learned potentials proposed, and r²SCAN+rVV10, optB88-vdW and RPBE are single points on those structures. optB88-vdW is close kin to rev-vdW-DF2, so their agreement shows little, and RPBE has no dispersion, so it binds large fragments too weakly. A star marks what is adsorbed. Each fragment is alone in its cell on a clean face, where a film that grows is crowded and rough. Energies are electronic, with no zero-point energy unless they say so. The slab is Ni64, with its lowest 32 atoms held, in a cell of 0.85 nm² by 20 Å, with a dipole correction. Its k-mesh is 2×2 shifted for structures and 3×3 shifted for energies, which are extrapolated from a Gaussian smearing of 0.2 eV. Each energy had a search for lower electronic states. rev-vdW-DF2's also tested for a magnet, and the other methods have spin only where it found one. Free molecules and solids were relaxed in rev-vdW-DF2 too, in cells and meshes of their own, and each method has one cutoff for them and the slab. Atoms count as bonded within 1.22 times the sum of their covalent radii plus 0.1 Å, and hollows of different stacking aren't told apart. Wavenumbers are with the slab held still, so by the reduced mass the stretch of a bond to one of its atoms is too low, by up to about half where that atom is much the lighter.", "search": "The learned potential PET-MAD relaxed 40 starts, which were made by docking it at random sites. It then tried 16 changes to the lowest. Another learned potential relaxed 48 more starts. DFT relaxed 2 of the proposed structures.", "known_errors": ["Against 9 binding energies of H, O and small molecules on Ru, Rh and Ir, derived from measurements, the mean absolute error was 0.33 eV (29% of the mean size) in rev-vdW-DF2, 0.49 (43%) in r²SCAN+rVV10, 0.33 (29%) in optB88-vdW and 0.29 (25%) in RPBE. In rev-vdW-DF2, all of them were too strong. RPBE's error is mostly that of NH₃ and two alkanes, which it binds too weakly or not at all. In rev-vdW-DF2, 7 differences between them of over 0.2 eV (0.61 on average) were 25% off, and 100% had the right sign. So rev-vdW-DF2 missed our pass mark (0.2 eV and 25%, with differences under 50% off and 85% right in sign). Trends between faces are barely tested. No measured case had a halogen, a precursor or a large ligand, or was on Mo or a compound.", "No measured case had B, Si, P, a bare cluster or a C–C scission, and the error in an energy of formation grows with each atom.", "A random 75 early fragments were searched again, about three times as hard and from another seed. In rev-vdW-DF2 that found a state over 0.1 eV lower (3% of a mean formation energy) in 6 of them, by at most 0.8 eV. The larger ones among them had had about 50 to 65 starts on PET-MAD, where later ones have 112."], "formation_energy_eV": {"reaction": "2 CH4(g) → C2* + 4 H2(g)", "rev-vdW-DF2": 3.58, "r²SCAN+rVV10": 3.83, "optB88-vdW": 3.64, "RPBE": 4.27, "range": "0.69 eV, 18% of their mean size (0.25 eV without RPBE)", "signs": "agree"}, "formation_energy_per_atom_eV": {"rev-vdW-DF2": 1.79, "r²SCAN+rVV10": 1.92, "optB88-vdW": 1.82, "RPBE": 2.13}, "in_rev-vdW-DF2": {"bonded": "C to 3 Ni (×2)", "bonds_to_the_slab_Å": {"C1–Ni(s)": [1.84, 1.99, 1.99], "C2–Ni(s)": [1.85, 1.98, 1.98]}, "own_bonds_Å": {"C1–C2": 1.34}, "bader_charge_e": -0.87, "bader_charges_e": {"C1": -0.43, "C2": -0.44}, "work_function_eV": {"clean": 5.33, "with_it": 5.55}, "d_band_centre_of_the_bonded_atoms_when_clean_eV": -1.46, "moment_of_the_cell_μB": {"clean": 41.45, "with_it": 40.74}, "largest_move_of_a_slab_atom_Å": 0.18, "wavenumbers_cm-1": "338 356 361 432 493 1398", "structure_Å": "C1 0.00 0.00 1.27; C2 -0.01 1.34 1.27; Ni(s) 0.00 -1.48 0.17; Ni(s) -1.36 0.69 -0.01; Ni(s) 1.35 0.69 -0.01; Ni(s) -0.01 2.83 0.18"}, "run_times": ["a search for a fragment's poses with the learned potential PET-MAD (66 atoms): 106 s on 16 vCPUs (Intel Xeon).", "relaxations with a learned potential, and not DFT (66 atoms): 4 s on one shared H100.", "rev-vdW-DF2 relaxation of a slab, 3 runs (64 to 66 atoms): 78 to 185 s each on 16 vCPUs (AMD EPYC, Intel Xeon).", "rev-vdW-DF2 single point on a slab, with a search for lower electronic states, 3 runs (64 to 66 atoms): 79 to 196 s each on 16 vCPUs (AMD EPYC).", "r²SCAN+rVV10 single point on a slab, with a search for lower electronic states, 2 runs (64 to 66 atoms): 303 to 762 s each on 16 vCPUs (AMD EPYC, Intel Xeon).", "optB88-vdW single point on a slab, with a search for lower electronic states, 2 runs (64 to 66 atoms): 140 to 270 s each on 16 vCPUs (AMD EPYC, Intel Xeon).", "RPBE single point on a slab, with a search for lower electronic states, 2 runs (64 to 66 atoms): 118 to 141 s each on 16 vCPUs (AMD EPYC, Intel Xeon).", "rev-vdW-DF2 force constants of an adsorbate by finite differences in the DFT code (66 atoms): 1,291 s on 16 vCPUs (Intel Xeon)."]}